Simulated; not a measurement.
{"formula": "NiPd3Sb2", "space_group": "Cmc2_1", "property": "orbital make-up of the electronic states", "method": {"name": "r²SCAN, with Löwdin's projections of the states", "program": "our DFT code", "known_error": "In our tests on 61 crystals, our DFT code and VASP agreed within 0.05 eV on a centre and 1 point on a share nine times in ten, but another choice of orbitals often changes a share by 10 to 60% of itself, and typically moves a centre by 0.1 eV, or by 0.3 for an early metal's d and 0.7 for a metal's p."}, "notes": ["Our DFT code projects the states on free atoms' orbitals, made orthogonal by Löwdin's method, and our own script averages over energy, so counts and shares are approximate.", "A shell's centre is the mean energy of the middle 80% of its filled states, over all its element's atoms, and its marks are the means around their 10% and 90% points. Its count includes its share of the bonds, so a formally empty shell has one too.", "Energies are from the Fermi level, and states are counted down to −12 eV, or −17 for Sb 5s and Sb 5p. A shell may have gaps between its marks, so its centre is a mean and needn't be a level. Weight in a distant band can pull a mark far out, and the centre too.", "Densities of states are of both spins, and are converged to about 5%, except beside narrow peaks and in dips. Those at the Fermi level are averaged over about 0.1 eV, so beside a steep edge they take in its tail.", "The rest of the states lies in shells that aren't named, such as most elements' outer s, or in no orbital, as between the atoms. Most metals' empty p shells aren't projected on, so their neighbours' counts and shares take in part of that weight.", "These states are calculated without spin–orbit coupling, which would split Sb 5p."], "structure": {"cell": {"a": 3.538, "b": 17.049, "c": 6.697}, "sites": [["Ni", "4a", 0, 0.1744, 0], ["Pd", "4a", 0, 0.088, 0.3776], ["Pd", "4a", 0, 0.3246, 0.1575], ["Pd", "4a", 0, 0.4537, 0.5589], ["Sb", "4a", 0, 0.0596, 0.7583], ["Sb", "4a", 0, 0.2945, 0.7586]], "relaxed_in": "r²SCAN", "starting_structure": "a calculated one, made by putting other elements into a structure from the Materials Project or the Crystallography Open Database and relaxing it with the learned potential PET-OMat"}, "values": {"filled_shells": {"Ni 3d": {"electrons_per_atom": 9.0, "centre_eV": -1.78, "lower_mark_eV": -3.6, "upper_mark_eV": -0.9}, "Pd 4d": {"electrons_per_atom": 9.4, "centre_eV": -3.24, "lower_mark_eV": -5.2, "upper_mark_eV": -1.6}, "Sb 5s": {"electrons_per_atom": 1.6, "centre_eV": -10.28, "lower_mark_eV": -11.7, "upper_mark_eV": -3.6}, "Sb 5p": {"electrons_per_atom": 3.4, "centre_eV": -4.34, "lower_mark_eV": -6.4, "upper_mark_eV": -0.9}}, "states_at_the_fermi_level_per_eV_per_atom": 0.26, "mean_states_per_eV_per_atom_in_ranges_from_the_fermi_level": {"−1.5 to 0 eV": 0.82, "−0.3 to 0 eV": 0.29, "0 to 0.3 eV": 0.24, "0 to 1.5 eV": 0.36}, "shares_at_the_fermi_level_percent": {"Sb 5p": 35, "Pd 4d": 30, "Ni 3d": 18, "Sb 5s": 7, "the rest": 10}, "states_at_the_fermi_level_per_eV_per_atom_of_its_element": {"Ni 3d": 0.29, "Pd 4d": 0.16, "Sb 5s": 0.053, "Sb 5p": 0.28}}, "ground_state": {"method": "r²SCAN", "program": "our DFT code", "energy_above_hull_meV_per_atom": 30, "magnetic_order": "none"}, "notes_on_the_results": {"notes": ["Within 1.5 eV of the Fermi level the density of states, per eV and atom and averaged over about 0.1 eV, is highest (1.73) at the lower end of that range. Within 1.5 eV of the Fermi level it is lowest (0.21) at +0.25 eV."]}, "run_times": {"this_property": ["Our DFT code, r²SCAN single point with density of states (12 atoms, 600 k-points, 3,610-point k-mesh for the density of states): 2.8 min on 16 vCPUs (AMD EPYC)."]}}